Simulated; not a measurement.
{"step": "CH3CHCH2* → CH3CCH2* + H*", "face": "Cu(111)", "about": "Part of a network of reactions for the thermal atomic layer deposition of Cu on itself. The slab was cut from the crystal at rev-vdW-DF2's lattice (a = 3.608 Å), and is 6.2 Å thick, with its lowest 50% of atoms held. In rev-vdW-DF2's tests of this slab with Cl, CO and an adatom, a finer k-mesh than the energies' moved an energy of adsorption by up to 0.02 eV (1.4%), a wider cell (where the site was the same) by 0.03 eV (2.2%), and more held layers by 0.04 eV (3.0%), where the percentages are of those energies' mean size.", "method": "Plane-wave PAW DFT in our DFT code. rev-vdW-DF2 made the structures and vibrations, from starts that learned potentials proposed, and r²SCAN+rVV10, optB88-vdW and RPBE are single points on those structures. optB88-vdW is close kin to rev-vdW-DF2, so their agreement shows little, and RPBE has no dispersion, so it binds large fragments too weakly. A star marks what is adsorbed. Each fragment is alone in its cell on a clean face, where a film that grows is crowded and rough. Energies are electronic, with no zero-point energy unless they say so. The slab is Cu64, with its lowest 32 atoms held, in a cell of 0.90 nm² by 22.5 Å, with a dipole correction. Its k-mesh is 2×2 shifted for structures and 4×4 shifted for energies, which are extrapolated from a Gaussian smearing of 0.2 eV. Each energy had a search for lower electronic states. rev-vdW-DF2's also tested for a magnet, and the other methods have spin only where it found one. Wavenumbers are with the slab held still, so by the reduced mass the stretch of a bond to one of its atoms is too low, by up to about half where that atom is much the lighter. Reactants and products are each at their lowest found, and apart, from runs that aren't among those timed here. Free molecules and solids were relaxed in rev-vdW-DF2 too, in cells and meshes of their own, and each method has one cutoff for them and the slab. Atoms count as bonded within 1.22 times the sum of their covalent radii plus 0.1 Å, and hollows of different stacking aren't told apart.", "search": "The learned potential PET-MAD began 18 scans and 40 guesses with the bonds half made, and refined the lowest, which it also tried at 24 other places. Another learned potential climbed from 32 copies of the lowest tops. DFT tried 3 of the lowest paths, and a lower one may exist. Moves between sites and conformers are taken to be faster than the step. One calculator jumped between all these structures, which is the likely cause of any warning on its trajectory's energy.", "known_errors": ["Against 15 barriers of small molecules on Ru, Rh, Ir and NiAl, derived from measurements (three are those of functionals that match molecular beams, one of them RPBE), the mean absolute error was 0.41 eV (46% of the mean size) in rev-vdW-DF2, 0.50 (55%) in r²SCAN+rVV10, 0.35 (39%) in optB88-vdW and 0.16 (18%) in RPBE. On average rev-vdW-DF2 put the 7 from the gas 0.56 eV (77%) too low, the 5 splittings on the surface 0.29 eV (31%) too low and the 3 recombinations 0.28 eV (22%) too high. In rev-vdW-DF2, 29 differences between them of over 0.2 eV (0.87 on average) were 58% off, and 86% had the right sign. So rev-vdW-DF2 missed our pass mark (0.2 eV and 25%, with differences under 50% off and 85% right in sign). RPBE met it. Trends between faces are barely tested. No measured case had a halogen, a precursor or a large ligand, or was on Mo or a silicide.", "A random 162 steps were searched again on PET-MAD alone, about three times as hard and from another seed. In rev-vdW-DF2 its top was over 0.1 eV lower (about 14% of a typical barrier) in 24, and that much higher in 11. Only 10 of the lower ones were converged saddles that lead to the products, and those were at most 0.5 eV lower.", "As a test of the program alone, VASP made r²SCAN+rVV10 single points on the same structures for 1099 steps of smaller fragments without spin. Its barriers differed from our DFT code's by a mean 0.004 eV (0.6% of their mean size), and by at most 0.03."], "outcome": "The top is a saddle that was converged on DFT's forces, with a negative curvature along its mode. DFT relaxations from its two sides gave the structures before and after it. Those could stop at 0.05 eV/Å, so either may be a shelf and no true minimum.", "top_above_the_reactants_eV": {"rev-vdW-DF2": 1.41, "r²SCAN+rVV10": 1.42, "optB88-vdW": 1.46, "RPBE": 1.44, "range": "0.05 eV, 3% of their mean size (0.05 eV without RPBE)"}, "top_above_the_free_molecule_eV": {"rev-vdW-DF2": 0.97, "r²SCAN+rVV10": 0.76, "optB88-vdW": 0.99, "RPBE": 1.81, "range": "1.05 eV, 93% of their mean size (0.23 eV without RPBE)", "signs": "agree"}, "reaction_energy_eV": {"rev-vdW-DF2": 0.82, "r²SCAN+rVV10": 0.65, "optB88-vdW": 0.9, "RPBE": 0.98, "range": "0.33 eV, 39% of their mean size (0.25 eV without RPBE)", "signs": "agree"}, "rates": {"about": "By transition-state theory, at kT/h over the highest in free energy of the top and the two sides, with no tunnelling, diffusion or count of equivalent paths. Where two fragments meet, a constant is per site, and is to be multiplied by both coverages. The adsorbate's atoms vibrate harmonically on a rigid slab, with imaginary modes and those under 50 cm⁻¹ raised to that, which understates the entropy of what is loosely bound.", "°C": [200, 300, 400], "forward": {"rev-vdW-DF2_zero_point_change_to_the_top_eV": -0.2, "rev-vdW-DF2_prefactor_over_the_top_at_300_°C_per_s": "4.4e+12", "log10_rate_constant_per_s": {"rev-vdW-DF2": [-0.3, 2.0, 3.7], "r²SCAN+rVV10": [-0.4, 1.9, 3.6], "optB88-vdW": [-0.8, 1.6, 3.3], "RPBE": [-0.6, 1.8, 3.5], "range": [0.5, 0.4, 0.4], "range_without_RPBE": [0.5, 0.4, 0.4]}}, "backward": {"rev-vdW-DF2_zero_point_change_to_the_top_eV": -0.03, "rev-vdW-DF2_prefactor_over_the_top_at_300_°C_per_s": "2.0e+13", "log10_rate_constant_per_s": {"rev-vdW-DF2": [7.3, 8.4, 9.2], "r²SCAN+rVV10": [5.3, 6.7, 7.8], "optB88-vdW": [7.6, 8.6, 9.4], "RPBE": [8.7, 9.6, 10.2], "range": [3.4, 2.9, 2.4], "range_without_RPBE": [2.3, 1.9, 1.6]}}, "from_the_gas": {"about": "Of an ideal gas that is trapped at every collision, and then either leaves or takes this step, on 15 sites a nm².", "collisions_per_site_and_s_at_10_Pa": [12000.0, 11000.0, 10000.0], "log10_chance_per_collision": {"rev-vdW-DF2": [-12.5, -10.8, -9.6], "r²SCAN+rVV10": [-10.1, -8.9, -7.9], "optB88-vdW": [-12.6, -10.9, -9.7], "RPBE": [-21.4, -18.2, -15.9], "range": [11.3, 9.3, 8.0], "range_without_RPBE": [2.5, 2.0, 1.8]}}}, "in_rev-vdW-DF2": {"apart": {"CH3CHCH2*": "C to 1 Cu", "CH3CCH2*": "C to 1 Cu; C to 2 Cu", "H*": "H to 3 Cu"}, "along_the_path": {"before": {"eV_against_the_top_on_the_structures_mesh": -1.4, "parting_C4–H5_Å": 1.1, "bonded": "C to 1 Cu"}, "top": {"eV_against_the_top_on_the_structures_mesh": 0.0, "parting_C4–H5_Å": 1.77, "bonded": "C to 1 Cu; H to 1 Cu"}, "after": {"eV_against_the_top_on_the_structures_mesh": -0.52, "parting_C4–H5_Å": 2.96, "bonded": "C to 2 Cu; H to 3 Cu"}}, "at_the_top": {"bonds_to_the_slab_Å": {"C4–Cu(s)": [2.04], "H5–Cu(s)": [1.65]}, "own_bonds_Å": {"C1–H2": 1.1, "C1–H3": 1.09, "C1–C4": 1.34, "C4–C6": 1.5, "C6–H7": 1.1, "C6–H8": 1.1, "C6–H9": 1.1}, "bader_charge_e": -0.26, "bader_charges_e": {"C1": -0.06, "H2": 0.03, "H3": 0.02, "C4": -0.2, "H5": -0.11, "C6": 0.03, "H7": 0.01, "H8": 0.01, "H9": 0.01}, "work_function_eV": {"clean": 5.02, "with_it": 4.51}, "d_band_centre_of_the_bonded_atoms_when_clean_eV": -2.44, "largest_move_of_a_slab_atom_Å": 0.18, "wavenumbers_cm-1": "750i 36 76 80 181 207 227 387 453 589 628 866 894 960 1007 1092 1217 1343 1366 1401 1414 1568 2895 2953 2965 2978 3054", "structure_Å": "C1 0.00 0.00 2.85; H2 0.26 0.04 3.91; H3 0.10 -0.98 2.36; C4 -0.42 1.10 2.21; H5 -1.66 0.55 1.08; C6 -0.69 2.40 2.92; H7 -0.62 2.26 4.02; H8 0.02 3.18 2.61; H9 -1.69 2.78 2.68; Cu(s) -0.46 1.23 0.18"}}, "notes": ["In RPBE the reactant lies above the free molecule at this structure, so that method's rates here mean little.", "No barrier was sought between the gas and its adsorbed state."], "run_times": ["a search for a fragment's poses with the learned potential PET-MAD (73 atoms): 384 s on 16 vCPUs (AMD EPYC).", "a search for a step's saddles with the learned potential PET-MAD (73 atoms): 832 s on 16 vCPUs (Intel Xeon).", "rev-vdW-DF2 search for a saddle and its ends in our DFT code, with the learned potential PET-MAD choosing the steps (73 atoms): 1,381 s on 16 vCPUs (AMD EPYC).", "rev-vdW-DF2 relaxation of a slab in our DFT code (64 atoms): 33 s on 16 vCPUs (AMD EPYC).", "rev-vdW-DF2 single point on a slab in our DFT code, with a search for lower electronic states, 3 runs (64 to 73 atoms): 61 to 547 s each on 16 vCPUs (AMD EPYC, Intel Xeon).", "r²SCAN+rVV10 single point on a slab in our DFT code, with a search for lower electronic states, 2 runs (64 to 73 atoms): 156 to 346 s each on 16 vCPUs (AMD EPYC, Intel Xeon).", "optB88-vdW single point on a slab in our DFT code, with a search for lower electronic states, 2 runs (64 to 73 atoms): 51 to 59 s each on 16 vCPUs (AMD EPYC).", "RPBE single point on a slab in our DFT code, with a search for lower electronic states, 2 runs (64 to 73 atoms): 42 to 58 s each on 16 vCPUs (AMD EPYC).", "searches for saddles and their ends with a learned potential, and not DFT (73 atoms): 15 s on one shared H100.", "rev-vdW-DF2 force constants of an adsorbate by finite differences in our DFT code, 2 runs (73 atoms): 394 to 1,153 s each on 16 vCPUs (AMD EPYC, Intel Xeon)."]}